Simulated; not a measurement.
{"formula": "Cs2NaLaCl6", "space_group": "Fm-3m", "property": "electric field gradients and quadrupole couplings", "method": {"name": "r²SCAN+rVV10", "program": "dft", "known_error": "In our tests on 74 crystals, 83 quadrupole couplings of various elements lay typically 10% from the measured ones, and within 25% four times in five, though small ones can be far off."}, "notes": ["The gradients are for atoms at rest. Vzz is the tensor's principal value of largest size. A coupling is the size of eQVzz/h, for the isotope's tabulated quadrupole moment Q (Stone, IAEA, INDC(NDS)-0833, 2021).", "The remaining notes are on the crystal's structure and ground state.", "The gap of a halide in r²SCAN+rVV10 is typically 25 to 35% too narrow, by our tests."], "structure": {"cell": {"a": 10.897}, "sites": [["Cs", "8c", 0.25, 0.25, 0.25], ["Na", "4a", 0, 0, 0], ["La", "4b", 0.5, 0.5, 0.5], ["Cl", "24e", 0.2471, 0, 0]], "relaxed_in": "r²SCAN+rVV10", "starting_structure": "a calculated one from the Materials Project"}, "values": {"sites": {"Cs": {"Vzz_1e21_V_per_m2": 0.0}, "Na": {"Vzz_1e21_V_per_m2": 0.0}, "La": {"Vzz_1e21_V_per_m2": 0.0}, "Cl": {"Vzz_1e21_V_per_m2": 1.27, "asymmetry": 0.0, "Vzz_axis": "along ⟨100⟩ (along its bonds to La and Na)", "isotope": "35Cl", "quadrupole_coupling_size_MHz": 2.52, "highest_NQR_line_MHz": 1.26}}}, "ground_state": {"method": "r²SCAN+rVV10", "program": "dft", "energy_above_hull_meV_per_atom": 17, "magnetic_order": "none"}, "notes_on_the_results": {"notes": ["Among the atoms of Cl, Vzz lies along 3 different directions.", "By Löwdin's projections, Cl's p orbital along the axis of Vzz holds 1.81 electrons, and the two across it 1.85 each on average. These counts move charge from anions to cations, so they compare only between sites with like neighbours, and to about 0.03 electron. In our tests an imbalance of under 0.2 electron followed the gradient poorly."]}, "run_times": {"this_property": ["r²SCAN+rVV10 single point with electric field gradients (10 atoms, 5×5×5 k-mesh): 13 s on 4 vCPUs (AMD EPYC).", "r²SCAN+rVV10 single point (10 atoms, 5×5×5 k-mesh): 14 s on 4 vCPUs (AMD EPYC).", "Together these used 1.8 vCPU-minutes."]}}